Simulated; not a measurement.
{"formula": "Mg6MnRh5", "space_group": "Cmmm", "property": "Bader charges", "method": {"name": "r²SCAN, with Bader's analysis of the density", "program": "our DFT code", "known_error": "In our tests on over 100 crystals, our DFT code's and VASP's mean charges of an element differed by 0.01 e in the median, and by about 0.3 e at most, in perchlorates, where our DFT code's match a calculation with all the electrons."}, "notes": ["Sites are numbered by element in the order of the structure's list, and are given only where an element's atoms differ by 0.05 e or more.", "A Bader charge is not an oxidation state: in a salt it's usually smaller, and in an alloy it also counts how the atoms share the space.", "Our own script averages the atoms' charges, and gives any maximum of the density on a bond between two like atoms of a non-metal or metalloid to those atoms.", "Electrons between the atoms, as in an electride, count as an atom's unless the density has a maximum there.", "The remaining notes are on the crystal's structure and ground state.", "r²SCAN can give a metal moments that are too large, or that the real one lacks, and can choose the wrong order."], "structure": {"cell": {"a": 4.385, "b": 13.251, "c": 6.259}, "sites": [["Mg", "4k", 0, 0, 0.2676], ["Mg", "8n", 0, 0.3262, 0.2556], ["Mn", "2b", 0.5, 0, 0], ["Rh", "2c", 0.5, 0, 0.5], ["Rh", "4i", 0, 0.1551, 0], ["Rh", "4j", 0, 0.1642, 0.5]], "relaxed_in": "r²SCAN", "starting_structure": "a calculated one from the Alexandria database"}, "values": {"mean_charges_e": {"Mg": 1.57, "Mn": -0.11, "Rh": -1.86}, "charges_of_unlike_sites_e": {"Rh1": -1.85, "Rh2": -1.98, "Rh3": -1.76}, "mean_basin_volumes_Å3": {"Mg": 5.3, "Mn": 18.3, "Rh": 26.4}}, "ground_state": {"method": "r²SCAN", "program": "our DFT code", "energy_above_hull_meV_per_atom": 13, "magnetic_order": "antiferromagnetic"}, "run_times": {"this_property": ["Our DFT code, r²SCAN single point with Bader charges (24 atoms, 288 k-points, spin-polarised): 58 s on 16 vCPUs (AMD EPYC)."]}}